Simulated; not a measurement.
{"formula": "Ni2GeSi", "space_group": "P2_1/m", "property": "dilute substitutional solute", "of": {"solute": "P"}, "method": {"name": "r²SCAN supercell, relaxed in a fixed cell and corrected for its strain", "program": "dft", "known_error": "In pure non-magnetic metals, plain r²SCAN missed 22 measured heats of solution by 0.13 eV on average and up to 0.5, 32 changes of volume by 0.6 Å³ and up to 3.8, with transition metals' the worst, and 18 bindings with a vacancy by 0.07 eV and up to 0.2, and all three heats at saturation were 0.3 to 0.7 eV too high; no compound was checked."}, "notes": ["One atom of P took the place of one of Si or Ge or Ni in a supercell of 64 atoms that repeats every 10.3 Å, and the atoms were relaxed in the fixed cell. Each of four unlike sites was calculated.", "No site between the atoms was calculated. Each relaxation kept its starting symmetry, so a lower form with less would have been missed. Zero-point motion and the entropy of vibrations are left out.", "An element's sites are numbered in the order in which the structure lists them."], "values": {"replaces": "Si", "heat_of_solution_from_its_element_eV": -0.46, "chemical_potential_of_the_replaced_atom_for_that_heat_from_its_element_eV": -0.53, "replaces_at_saturation": "Ge", "heat_of_solution_at_saturation_eV": 0.06, "change_of_volume_Å3_per_solute_atom": 0.1}, "structure": {"cell": {"a": 5.214, "b": 3.381, "c": 5.72, "beta": 90.08}, "sites": [["Ni", "2e", 0.001, 0.25, 0.2977], ["Ni", "2e", 0.5109, 0.25, 0.1806], ["Ge", "2e", 0.6874, 0.25, 0.588], ["Si", "2e", 0.1834, 0.25, 0.9211]], "relaxed_in": "r²SCAN", "starting_structure": "an ordered model of a disordered alloy, made by putting other elements into a structure from the Materials Project or the Crystallography Open Database and relaxing it with the learned potential PET-OMat"}, "ground_state": {"method": "r²SCAN", "program": "dft", "energy_above_hull_meV_per_atom": 33, "magnetic_order": "none"}, "notes_on_the_results": {"notes": ["Its heat of solution on Si is −0.46 eV, counted from black P (space group Cmce; measured enthalpies usually start from red P or else from white P, which lies higher), so dissolving it gives off heat. That is for the growth of the host that favours the solute most, with a chemical potential, counted from the element at 0 K, of −0.53 eV for Si, in equilibrium with solid Ni₂Si from the Materials Project and solid NiGe from the Materials Project. It would be −0.29 eV on Ge, 1.82 eV on Ni1 and 2.35 eV on Ni2, in the growth that favours each. So those differences aren't site preferences. In a growth in which the host is poorest in Si, the P prefers the site of Si to that of Ge by 0.17 eV. In a growth in which the host is poorest in Ge, the P prefers the site of Ge to that of Si by 0.05 eV. In a growth in which the host is poorest in Ni, the P prefers the site of Ge to that of Si by 0.05 eV. At saturation the heat on Ge is 0.06 eV, with chemical potentials, counted from the elements at 0 K, of −0.35 eV for P and 0.00 eV for Ge, in equilibrium with elemental Ge, solid NiSi from the Materials Project and solid Ni₆Si₂P (structure by analogy). That heat depends on how stable solid Ni₆Si₂P really is, for which only a predicted structure was used. The higher that is, the less dissolves. The host lies 33 meV per atom above its competing phases, which set the chemical potentials. Its own atoms' are on average that much higher, and one element's may be several times that, which would shift the heats.", "Relaxing moves the nearest atoms: 6 Ni by 0.04 Å inwards on average; 2 Si by 0.03 Å outwards on average. By the cell's stress and the host's bulk modulus, each atom of P would hardly change the crystal's volume, by 0.1 Å³. No moment was put on the solute."]}, "run_times": {"this_property": ["Choice of a supercell: 3 s on 16 vCPUs (Intel Xeon).", "r²SCAN single point, 11 runs: from 11 s (8 atoms, 1,440 k-points) to 4.9 min (64 atoms, 180 k-points) on 16 vCPUs (AMD EPYC), summing to 25 min.", "r²SCAN relaxation in a fixed cell, 8 runs (64 atoms, 3×3×3 k-mesh): from 55 s (4 steps) to 1.9 min (7 steps) on 16 vCPUs (AMD EPYC), summing to 11 min.", "Together these used 9.4 vCPU-hours.", "Its runs, timed or not, include those on the perfect crystal, but not any shared ones behind its elements' energies and its competing phases."]}}